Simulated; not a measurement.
{"formula": "RuI3Cl", "space_group": "Cmcm", "property": "orbital make-up of the electronic states", "method": {"name": "r²SCAN+rVV10, with Löwdin's projections of the states", "program": "our DFT code", "known_error": "In our tests on 61 crystals, our DFT code and VASP agreed within 0.05 eV on a centre and 1 point on a share nine times in ten, but another choice of orbitals often changes a share by 10 to 60% of itself, and typically moves a centre by 0.1 eV, or by 0.3 for an early metal's d and 0.7 for a metal's p."}, "notes": ["Our DFT code projects the states on free atoms' orbitals, made orthogonal by Löwdin's method, and our own script averages over energy, so counts and shares are approximate.", "A shell's centre is the mean energy of the middle 80% of its filled states, over all its element's atoms, and its marks are the means around their 10% and 90% points. Its count includes its share of the bonds, so a formally empty shell has one too.", "Energies are from the valence-band top, and states are counted down to −12 eV, or −17 for I 5p and Cl 3p. A shell may have gaps between its marks, so its centre is a mean and needn't be a level. Weight in a distant band can pull a mark far out, and the centre too.", "The shares of the highest filled and the lowest empty state are means over any states that are degenerate with them. Those within 0.3 eV can differ, since a flatter band nearby can outweigh that state.", "The rest of the states lies in shells that aren't named, such as most elements' outer s, or in no orbital, as between the atoms. Most metals' empty p shells aren't projected on, so their neighbours' counts and shares take in part of that weight.", "These states are calculated without spin–orbit coupling, which would split I 5p.", "The remaining notes are on the crystal's structure and ground state.", "Without a U, the gap in r²SCAN+rVV10 of a compound with moments on an open d shell can be several times too narrow.", "The magnetic orders were compared without spin–orbit coupling, which is strong on Ru, and can change which is lowest.", "r²SCAN+rVV10 can choose the wrong magnetic order, or give one to a crystal that really has none."], "caution": "The crystal's structure or ground state is in some doubt; see the notes after the results.", "values": {"filled_shells": {"Ru 4d": {"electrons_per_atom": 6.8, "centre_eV": -2.69, "lower_mark_eV": -4.4, "upper_mark_eV": -0.6}, "I 5p": {"electrons_per_atom": 5.0, "centre_eV": -2.36, "lower_mark_eV": -4.5, "upper_mark_eV": -0.4}, "Cl 3p": {"electrons_per_atom": 5.4, "centre_eV": -2.48, "lower_mark_eV": -4.5, "upper_mark_eV": -0.8}}, "shares_within_0.3_eV_of_the_valence_band_top_percent": {"I 5p": 66, "Ru 4d": 22, "Cl 3p": 11, "the rest": 1}, "shares_within_0.3_eV_of_the_conduction_band_bottom_percent": {"Ru 4d": 58, "I 5p": 33, "Cl 3p": 7, "the rest": 2}, "shares_of_the_highest_filled_state_percent": {"I 5p": 83, "Cl 3p": 16, "Ru 4d": 1}, "shares_of_the_lowest_empty_state_percent": {"Ru 4d": 68, "I 5p": 24, "Cl 3p": 5, "the rest": 3}}, "structure": {"cell": {"a": 9.416, "b": 8.374, "c": 7.921}, "sites": [["Ru", "4c", 0, 0.0111, 0.25], ["I", "4c", 0, 0.3189, 0.25], ["I", "8e", 0.195, 0, 0], ["Cl", "4c", 0, 0.7307, 0.25]], "relaxed_in": "r²SCAN+rVV10", "starting_structure": "a calculated one from the Alexandria database"}, "ground_state": {"method": "r²SCAN+rVV10", "program": "our DFT code", "energy_above_hull_meV_per_atom": 28, "magnetic_order": "antiferromagnetic"}, "notes_on_the_results": {"notes": ["The remaining notes are on the crystal's structure and ground state.", "The ground state's band edges weren't searched for again with spin–orbit coupling, so its gap with that may be too wide."]}, "run_times": {"this_property": ["Our DFT code, r²SCAN+rVV10 single point with density of states (20 atoms, 48 k-points, 294-point k-mesh for the density of states, spin-polarised): 1.9 min on 16 vCPUs (Intel Xeon)."]}}